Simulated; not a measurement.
{"step": "tmeda* → CH3N(CH3)CH2CHN(CH3)CH3* + H*", "abbreviations": {"tmeda": "tetramethylethylenediamine, C6H16N2"}, "face": "CoSi₂(110)", "about": "Part of a network of reactions for the thermal atomic layer deposition of CoSi2 on itself. The slab was cut from the crystal at rev-vdW-DF2's lattice (a = 5.349 Å), and is 7.6 Å thick, with its lowest 60% of atoms held and Co and Si outermost. In rev-vdW-DF2 its surface energy is 16% above that of the lowest face that was tried, (111), at chemical potentials midway between those of the film's equilibria with its two neighbouring solids. In rev-vdW-DF2's tests of this slab with Cl, CO and an adatom, a finer k-mesh than the energies' moved an energy of adsorption by up to 0.03 eV (1.8%), a wider cell (where the site was the same) by 0.02 eV (1.3%), and more held layers by 0.03 eV (1.8%), where the percentages are of those energies' mean size.", "method": "Plane-wave PAW DFT in our DFT code. rev-vdW-DF2 made the structures and vibrations, from starts that learned potentials proposed, and r²SCAN+rVV10, optB88-vdW and RPBE are single points on those structures. optB88-vdW is close kin to rev-vdW-DF2, so their agreement shows little, and RPBE has no dispersion, so it binds large fragments too weakly. A star marks what is adsorbed. Each fragment is alone in its cell on a clean face, where a film that grows is crowded and rough. Energies are electronic, with no zero-point energy unless they say so. The slab is Co30Si60, with its lowest 54 atoms held, in a cell of 1.21 nm² by 25 Å, with a dipole correction. Its k-mesh is 2×2 shifted for structures and 3×3 shifted for energies, which are extrapolated from a Gaussian smearing of 0.2 eV. Each energy had a search for lower electronic states. rev-vdW-DF2's also tested for a magnet, and the other methods have spin only where it found one. Wavenumbers are with the slab held still, so by the reduced mass the stretch of a bond to one of its atoms is too low, by up to about half where that atom is much the lighter. Reactants and products are each at their lowest found, and apart, from runs that aren't among those timed here. Free molecules and solids were relaxed in rev-vdW-DF2 too, in cells and meshes of their own, and each method has one cutoff for them and the slab. Atoms count as bonded within 1.22 times the sum of their covalent radii plus 0.1 Å, and hollows of different stacking aren't told apart.", "search": "The learned potential PET-MAD began 18 scans and 40 guesses with the bonds half made, and refined the lowest, which it also tried at 24 other places. Another learned potential climbed from 32 copies of the lowest tops. DFT tried 3 of the lowest paths, and a lower one may exist. Moves between sites and conformers are taken to be faster than the step. One calculator jumped between all these structures, which is the likely cause of any warning on its trajectory's energy.", "known_errors": ["Against 15 barriers of small molecules on Ru, Rh, Ir and NiAl, derived from measurements (three are those of functionals that match molecular beams, one of them RPBE), the mean absolute error was 0.41 eV (46% of the mean size) in rev-vdW-DF2, 0.50 (55%) in r²SCAN+rVV10, 0.35 (39%) in optB88-vdW and 0.16 (18%) in RPBE. On average rev-vdW-DF2 put the 7 from the gas 0.56 eV (77%) too low, the 5 splittings on the surface 0.29 eV (31%) too low and the 3 recombinations 0.28 eV (22%) too high. In rev-vdW-DF2, 29 differences between them of over 0.2 eV (0.87 on average) were 58% off, and 86% had the right sign. So rev-vdW-DF2 missed our pass mark (0.2 eV and 25%, with differences under 50% off and 85% right in sign). RPBE met it. Trends between faces are barely tested. No measured case had a halogen, a precursor or a large ligand, or was on Mo or a silicide.", "A random 162 steps were searched again on PET-MAD alone, about three times as hard and from another seed. In rev-vdW-DF2 its top was over 0.1 eV lower (about 14% of a typical barrier) in 24, and that much higher in 11. Only 10 of the lower ones were converged saddles that lead to the products, and those were at most 0.5 eV lower.", "As a test of the program alone, VASP made r²SCAN+rVV10 single points on the same structures for 1099 steps of smaller fragments without spin. Its barriers differed from our DFT code's by a mean 0.004 eV (0.6% of their mean size), and by at most 0.03."], "outcome": "The top is a saddle that was converged on DFT's forces, with a negative curvature along its mode. DFT relaxations from its two sides gave the structures before and after it. Those could stop at 0.05 eV/Å, so either may be a shelf and no true minimum.", "top_above_the_reactants_eV": {"rev-vdW-DF2": 0.9, "r²SCAN+rVV10": 0.92, "optB88-vdW": 0.99, "RPBE": 0.93, "range": "0.09 eV, 10% of their mean size (0.09 eV without RPBE)"}, "top_above_the_free_molecule_eV": {"rev-vdW-DF2": -0.6, "r²SCAN+rVV10": -0.79, "optB88-vdW": -0.63, "RPBE": 1.05, "range": "1.84 eV, 240% of their mean size (0.19 eV without RPBE)", "signs": "differ, but only by RPBE's"}, "reaction_energy_eV": {"rev-vdW-DF2": -0.32, "r²SCAN+rVV10": -0.51, "optB88-vdW": -0.26, "RPBE": 0.0, "range": "0.51 eV, 187% of their mean size (0.25 eV without RPBE)", "signs": "too near zero to tell"}, "rates": {"about": "By transition-state theory, at kT/h over the highest in free energy of the top and the two sides, with no tunnelling, diffusion or count of equivalent paths. Where two fragments meet, a constant is per site, and is to be multiplied by both coverages. The adsorbate's atoms vibrate harmonically on a rigid slab, with imaginary modes and those under 50 cm⁻¹ raised to that, which understates the entropy of what is loosely bound.", "°C": [200, 300, 400], "forward": {"rev-vdW-DF2_zero_point_change_to_the_top_eV": -0.21, "rev-vdW-DF2_prefactor_over_the_top_at_300_°C_per_s": "6.3e+13", "log10_rate_constant_per_s": {"rev-vdW-DF2": [6.4, 7.8, 8.8], "r²SCAN+rVV10": [6.2, 7.6, 8.7], "optB88-vdW": [5.4, 7.0, 8.1], "RPBE": [6.1, 7.5, 8.6], "range": [1.0, 0.8, 0.7], "range_without_RPBE": [1.0, 0.8, 0.7]}}, "backward": {"rev-vdW-DF2_zero_point_change_to_the_top_eV": -0.07, "rev-vdW-DF2_prefactor_over_the_top_at_300_°C_per_s": "2.0e+14", "log10_rate_constant_per_s": {"rev-vdW-DF2": [1.9, 4.1, 5.7], "r²SCAN+rVV10": [-0.3, 2.3, 4.2], "optB88-vdW": [1.7, 4.0, 5.6], "RPBE": [5.0, 6.8, 8.0], "range": [5.3, 4.5, 3.8], "range_without_RPBE": [2.2, 1.8, 1.5]}}, "from_the_gas": {"about": "Of an ideal gas that is trapped at every collision, and then either leaves or takes this step, on 15 sites a nm².", "collisions_per_site_and_s_at_10_Pa": [7500.0, 6800.0, 6300.0], "log10_chance_per_collision": {"rev-vdW-DF2": [0.0, -0.1, -0.4], "r²SCAN+rVV10": [0.0, 0.0, 0.0], "optB88-vdW": [0.0, -0.1, -0.3], "RPBE": [-15.9, -14.0, -12.5], "range": [15.9, 14.0, 12.5], "range_without_RPBE": [0.0, 0.1, 0.4]}}}, "in_rev-vdW-DF2": {"apart": {"tmeda*": "N to 1 Co (×2)", "CH3N(CH3)CH2CHN(CH3)CH3*": "N to 1 Si; C to 1 Si; N to 1 Co", "H*": "H to 1 Co and 1 Si"}, "along_the_path": {"before": {"eV_against_the_top_on_the_structures_mesh": -0.58, "parting_C10–H11_Å": 1.16, "bonded": "N to 1 Si"}, "top": {"eV_against_the_top_on_the_structures_mesh": 0.0, "parting_C10–H11_Å": 1.65, "bonded": "H to 1 Co; N to 1 Si"}, "after": {"eV_against_the_top_on_the_structures_mesh": -0.33, "parting_C10–H11_Å": 2.41, "bonded": "C to 1 Co; H to 1 Co and 1 Si; N to 1 Si"}}, "at_the_top": {"bonds_to_the_slab_Å": {"H11–Co(s)": [1.55], "N16–Si(s)": [2.22]}, "own_bonds_Å": {"C1–N5": 1.45, "N5–C6": 1.46, "N5–C10": 1.4, "C10–C13": 1.52, "C13–N16": 1.49, "N16–C17": 1.48, "N16–C21": 1.48}, "bader_charge_e": -0.07, "bader_charges_e": {"C1": 0.34, "N5": -1.02, "C6": 0.33, "C10": 0.3, "C13": 0.29, "N16": -1.04, "C17": 0.27, "C21": 0.28}, "work_function_eV": {"clean": 5.09, "with_it": 3.58}, "d_band_centre_of_the_bonded_atoms_when_clean_eV": -1.17, "largest_move_of_a_slab_atom_Å": 0.24, "wavenumbers_cm-1": "835i 52 77 82 95 129 136 156 185 198 210 221 262 282 303 322 349 413 448 470 496 541 689 802 810 881 946 990 1003 1036 1041 1068 1075 1099 1119 1138 1146 1201 1220 1254 1314 1326 1374 1387 1396 1405 1416 1417 1420 1428 1431 1436 1437 1441 1451 1459 1777 2848 2856 2879 2908 2913 2928 2967 2983 2993 2995 3020 3025 3027 3031 3078", "structure_Å": "C1 0.00 0.00 3.46; H2 1.09 -0.12 3.42; H3 -0.38 -0.41 4.41; H4 -0.44 -0.59 2.63; N5 -0.34 1.41 3.38; C6 -1.77 1.66 3.45; H7 -2.19 1.16 4.34; H8 -2.30 1.27 2.55; H9 -1.98 2.74 3.53; C10 0.43 2.21 2.54; H11 -0.60 2.28 1.25; H12 1.44 1.81 2.48; C13 0.42 3.69 2.89; H14 0.51 3.79 3.99; H15 -0.52 4.18 2.58; N16 1.53 4.45 2.26; C17 2.84 3.88 2.68; H18 3.06 2.96 2.12; H19 3.63 4.60 2.45; H20 2.83 3.68 3.76; C21 1.45 5.86 2.72; H22 2.21 6.45 2.20; H23 0.46 6.26 2.47; H24 1.61 5.90 3.81; Co(s) 0.48 2.02 0.17; Si(s) 1.07 4.30 0.09"}}, "notes": ["In RPBE the reactant lies above the free molecule at this structure, so that method's rates here mean little.", "No barrier was sought between the gas and its adsorbed state."], "run_times": ["a search for a fragment's poses with the learned potential PET-MAD (114 atoms): 1,064 s on 16 vCPUs (Intel Xeon).", "a search for a step's saddles with the learned potential PET-MAD (114 atoms): 1,476 s on 16 vCPUs (AMD EPYC).", "rev-vdW-DF2 search for a saddle and its ends in our DFT code, with the learned potential PET-MAD choosing the steps (114 atoms): 834 s on 16 vCPUs (AMD EPYC).", "rev-vdW-DF2 relaxation of a slab in our DFT code (90 atoms): 25 s on 16 vCPUs (AMD EPYC).", "rev-vdW-DF2 single point on a slab in our DFT code, with a search for lower electronic states, 3 runs (90 to 114 atoms): 59 to 523 s each on 16 vCPUs (AMD EPYC, Intel Xeon).", "r²SCAN+rVV10 single point on a slab in our DFT code, with a search for lower electronic states, 2 runs (90 to 114 atoms): 132 to 323 s each on 16 vCPUs (AMD EPYC, Intel Xeon).", "optB88-vdW single point on a slab in our DFT code, with a search for lower electronic states, 2 runs (90 to 114 atoms): 81 to 154 s each on 16 vCPUs (AMD EPYC, Intel Xeon).", "RPBE single point on a slab in our DFT code, with a search for lower electronic states, 2 runs (90 to 114 atoms): 38 to 66 s each on 16 vCPUs (AMD EPYC, Intel Xeon).", "searches for saddles and their ends with a learned potential, and not DFT (114 atoms): 19 s on one shared H100.", "rev-vdW-DF2 force constants of an adsorbate by finite differences in our DFT code, 4 runs (114 atoms): 466 to 1,149 s each on 16 vCPUs (AMD EPYC, Intel Xeon)."]}